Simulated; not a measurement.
{"material": "Fd-3m Fe₃O₄(100) on P4/mmm MnAl(001)", "family": "joints between two conductors", "design": {"substrate": "MnAl", "film": "Fe3O4", "fit": 1}, "method": "One abrupt interface between two stoichiometric slabs in vacuum, at 0 K, with the film strained to the substrate. Indices are on the axes of each space group's standard setting. Each crystal was relaxed beforehand in r²SCAN+rVV10 in VASP. The learned potential PET-MAD ranked its faces and endings, and with D3 chose the arrangement, and but for magnetic metals and some other magnets set the film's thinning and inner displacements and each slab's far face, which DFT holds as they are. r²SCAN+rVV10 in our DFT code (PAW, 480 eV, dipole correction) relaxed up to 6 Å on each side of the interface, and the same atoms of each slab alone, for up to three pairs of endings. The values are those of the pair with the highest work of separation less the cost of its two cuts, which is the potential's less what the bare slabs gain in DFT.", "check_against_measurements": {"summary": "The works were compared with published values for 30 pairs. The 6 pairs of solid elements, whose values rest on estimated surface energies, were 0.27 J/m² off (root mean square), but the 24 of a metal on a carbide, nitride or boride, mostly measured as liquid drops and then raised by 28% (the median by which the solid metals' calculated surface energies exceed their liquids' measured surface tensions), were 1.3 J/m² too high on average, and their differences hardly beat predicting none (1.15 against 1.26 J/m²). The work functions of 41 faces, nearly all of elements, were 0.31 eV off, and 0.11 eV too low on average. Works between other compounds, and the distance, are unchecked. About a fifth of the library was added after this comparison: most of its magnets, ordered alloys and semimetals, every crystal of over 24 atoms, and those with Pr, Nd or a noble gas.", "properties": {"work of separation": {"bar": "missed, with an error in a change of 1.18 J/m², against a bar of 0.45 and 1.44 for predicting no change", "least_change_taken_as_resolved": "1.45 J/m²"}, "contact potential": {"bar": "missed, with an error in a change of 0.41 eV, against a bar of 0.30 and 0.82 for predicting no change", "least_change_taken_as_resolved": "0.45 eV"}}}, "warnings": ["r²SCAN often makes a magnetic metal's moments too large, as it may MnAl's.", "r²SCAN often makes a magnetic metal's moments too large, as it may Fe₃O₄'s.", "Only one relative direction of the two magnets' spins was tried.", "Nothing tests how far the two crystals would react in time, or whether this interface could be grown. Other faces, endings or oxygen contents can give very different values."], "substrate": {"formula": "MnAl", "space_group": "P4/mmm", "lattice_lengths_A": [2.79, 2.79, 3.52], "face": "(001)", "cells_in_the_ending": 1, "outer_planes_before_relaxing": "Mn, Al at 1.8 Å", "on_the_relaxed_bare_face": "each element's outermost atom lies at a depth of 0.0 Å for Mn and 1.8 Å for Al", "bare_work_function_eV": 3.83}, "film": {"formula": "Fe3O4", "space_group": "Fd-3m", "lattice_lengths_A": [8.33, 8.33, 8.33], "face": "(100)", "cells_in_the_ending": 1, "outer_planes_before_relaxing": "Fe, Fe₂O₄ at 1.0 Å, Fe at 2.1 Å", "on_the_relaxed_bare_face": "each element's outermost atom lies at a depth of 0.0 Å for Fe and 0.0 Å for O", "note": "The lattice lengths are the unstrained crystal's, and the bare levels the strained film's.", "bare_work_function_eV": 3.89}, "fit": "2 cells of Fe₃O₄(100) on 9 of MnAl(001), with [010] along [100], in 70.1 Å² and 156 atoms; the film is strained by +0.5% and +0.5% in the plane and −0.5% along its normal", "values": {"work_of_separation_J_per_m2": 1.73, "shortest_distance_across_A": 2.07, "contact_potential_eV": 0.07}, "standard_errors": {}, "definitions": {"work_of_separation_J_per_m2": "The energy to part the interface into two relaxed slabs, with the film still strained.", "shortest_distance_across_A": "The shortest distance between an atom of the substrate and one of the film.", "contact_potential_eV": "The film's work function less the substrate's, on the bare faces that join."}, "search": ["the learned potential PET-MAD, with D3's dispersion, relaxed 32 placings of 4 pairs of endings, and has a work of separation of 4.06 J/m² for this one", "MnAl ends, before relaxing and in one cell of its face, in Mn, Al at 1.8 Å", "Fe₃O₄ ends, before relaxing and in one cell of its face, in Fe, Fe₂O₄ at 1.0 Å, Fe at 2.1 Å", "the potential has no spin, and was given Cr in place of Mn and V in place of Fe", "in the search, magnetic MnAl kept its bulk's structure throughout", "in the search, magnetic Fe₃O₄ kept its bulk's structure throughout"], "other_endings": ["1 more pair of endings gave no result in DFT"], "bonding": "shortest distance across 2.07 Å (O–Mn, the film's atom first); contacts within 1.17 times their covalent radii and 0.7 Å of both atoms' shortest: O–Mn 7.1 per nm² at 2.07–2.38 Å, Fe–Mn 15.7 per nm² at 2.35–2.89 Å", "magnetism": ["bulk MnAl is antiferromagnetic, with 3.1 µB on Mn, which came lowest from 6 collinear starts in VASP's r²SCAN before it was relaxed, by 30 meV for each magnetic atom; longer and non-collinear orders weren't tried, and the real crystal's may differ", "in our DFT code's spheres, which differ from VASP's, its magnetic atoms nearest the interface have 3.1 to 3.9 µB on Mn, against 3.8 µB on Mn at the bare face; inside the slab they have 3.1 µB on Mn", "MnAl's cells are counted as magnetic ones, and its slab's moments needn't cancel", "bulk Fe₃O₄ is ferrimagnetic, with 3.8 µB on Fe (opposed) and 3.8 µB on Fe and 4.0 µB for each formula unit, which came lowest from 7 collinear starts in VASP's r²SCAN before it was relaxed, by 116 meV for each magnetic atom; longer and non-collinear orders weren't tried, and the real crystal's may differ", "in our DFT code's spheres, which differ from VASP's, its magnetic atoms nearest the interface have 2.4 to 3.4 µB on Fe, against 2.8 to 3.5 µB on Fe at the bare face; inside the slab they have 3.5 µB on Fe", "with spins started as in the bulk, the joined cell has 57.8 µB, and its parts 60.1"], "moments_of_the_structures_atoms_bohr_magnetons": [0.02, -3.11, -0.0, 3.06, -0.01, -3.14, 0.01, 3.41, 0.02, -3.11, -0.0, 3.07, -0.0, -3.07, -0.0, 3.16, 0.02, -3.11, -0.0, 3.07, -0.0, -3.15, 0.0, 3.54, 0.02, -3.11, -0.0, 3.07, -0.0, -3.07, -0.0, 3.14, 0.02, -3.1, -0.0, 3.06, 0.0, -3.14, -0.02, 3.38, 0.02, -3.11, -0.0, 3.07, -0.01, -3.13, -0.0, 3.54, 0.02, -3.11, -0.0, 3.07, -0.0, -3.14, 0.0, 3.55, 0.02, -3.11, -0.0, 3.07, -0.01, -3.14, -0.0, 3.54, 0.02, -3.12, -0.0, 3.07, 0.0, -3.13, -0.02, 3.9, 0.06, 0.06, 3.8, 3.8, 0.48, 0.48, -3.54, 0.12, 0.12, 3.74, 3.74, 0.13, 0.13, -3.53, 0.08, 0.07, 3.61, 3.61, 0.06, 0.08, -3.52, 0.06, 0.06, 3.53, 3.62, 0.06, 0.06, -3.52, 0.04, 0.05, 3.49, 3.51, 0.06, 0.05, -3.5, 0.11, 0.12, 3.4, 3.37, 0.06, 0.07, -2.36, 0.07, 0.06, 3.8, 3.8, 0.48, 0.48, -3.55, 0.12, 0.12, 3.74, 3.74, 0.13, 0.13, -3.53, 0.08, 0.07, 3.65, 3.65, 0.08, 0.06, -3.52, 0.05, 0.06, 3.58, 3.53, 0.06, 0.06, -3.52, 0.06, 0.04, 3.47, 3.49, 0.05, 0.05, -3.47, 0.11, 0.11, 3.37, 3.4, 0.05, 0.03, -2.36], "structure": {"cell_A": [[8.371, 0.0, 0.0], [0.0, 8.371, 0.0], [0.0, 0.0, 38.4]], "symbols": "Al Mn Al Mn Al Mn Al Mn Al Mn Al Mn Al Mn Al Mn Al Mn Al Mn Al Mn Al Mn Al Mn Al Mn Al Mn Al Mn Al Mn Al Mn Al Mn Al Mn Al Mn Al Mn Al Mn Al Mn Al Mn Al Mn Al Mn Al Mn Al Mn Al Mn Al Mn Al Mn Al Mn Al Mn Al Mn Al Mn O O Fe Fe O O Fe O O Fe Fe O O Fe O O Fe Fe O O Fe O O Fe Fe O O Fe O O Fe Fe O O Fe O O Fe Fe O O Fe O O Fe Fe O O Fe O O Fe Fe O O Fe O O Fe Fe O O Fe O O Fe Fe O O Fe O O Fe Fe O O Fe O O Fe Fe O O Fe", "substrate_atoms": 72, "positions_from_the_learned_potential_A": [[1.4, 1.4, 6.65], [0.0, 0.0, 8.41], [1.4, 1.4, 10.17], [0.0, 0.0, 11.93], [1.4, 1.4, 13.69], [0.0, 0.0, 15.45], [1.4, 1.4, 17.21], [0.0, 0.0, 18.97], [1.4, 4.19, 6.65], [0.0, 2.79, 8.41], [1.4, 4.19, 10.17], [0.0, 2.79, 11.93], [1.4, 4.19, 13.69], [0.0, 2.79, 15.45], [1.4, 4.19, 17.21], [0.0, 2.79, 18.97], [1.4, 6.98, 6.65], [0.0, 5.58, 8.41], [1.4, 6.98, 10.17], [0.0, 5.58, 11.93], [1.4, 6.98, 13.69], [0.0, 5.58, 15.45], [1.4, 6.98, 17.21], [0.0, 5.58, 18.97], [4.19, 1.4, 6.65], [2.79, 0.0, 8.41], [4.19, 1.4, 10.17], [2.79, 0.0, 11.93], [4.19, 1.4, 13.69], [2.79, 0.0, 15.45], [4.19, 1.4, 17.21], [2.79, 0.0, 18.97], [4.19, 4.19, 6.65], [2.79, 2.79, 8.41], [4.19, 4.19, 10.17], [2.79, 2.79, 11.93], [4.19, 4.19, 13.69], [2.79, 2.79, 15.45], [4.19, 4.19, 17.21], [2.79, 2.79, 18.97], [4.19, 6.98, 6.65], [2.79, 5.58, 8.41], [4.19, 6.98, 10.17], [2.79, 5.58, 11.93], [4.19, 6.98, 13.69], [2.79, 5.58, 15.45], [4.19, 6.98, 17.21], [2.79, 5.58, 18.97], [6.98, 1.4, 6.65], [5.58, 0.0, 8.41], [6.98, 1.4, 10.17], [5.58, 0.0, 11.93], [6.98, 1.4, 13.69], [5.58, 0.0, 15.45], [6.98, 1.4, 17.21], [5.58, 0.0, 18.97], [6.98, 4.19, 6.65], [5.58, 2.79, 8.41], [6.98, 4.19, 10.17], [5.58, 2.79, 11.93], [6.98, 4.19, 13.69], [5.58, 2.79, 15.45], [6.98, 4.19, 17.21], [5.58, 2.79, 18.97], [6.98, 6.98, 6.65], [5.58, 5.58, 8.41], [6.98, 6.98, 10.17], [5.58, 5.58, 11.93], [6.98, 6.98, 13.69], [5.58, 5.58, 15.45], [6.98, 6.98, 17.21], [5.58, 5.58, 18.97], [4.64, 6.81, 31.75], [2.63, 0.45, 31.75], [4.68, 0.49, 31.71], [2.59, 6.77, 31.71], [0.54, 6.73, 31.68], [2.55, 4.72, 31.68], [1.54, 1.54, 30.68], [2.55, 6.73, 29.68], [4.72, 0.53, 29.68], [6.77, 0.49, 29.64], [4.68, 2.59, 29.64], [2.63, 2.63, 29.6], [0.46, 0.45, 29.6], [3.64, 7.82, 28.61], [0.46, 6.81, 27.61], [2.63, 4.64, 27.61], [0.5, 0.49, 27.57], [2.59, 2.59, 27.57], [4.72, 6.73, 27.53], [2.55, 0.53, 27.53], [1.54, 5.73, 26.54], [2.55, 2.55, 25.54], [0.54, 0.53, 25.54], [2.59, 0.49, 25.5], [4.68, 6.77, 25.5], [2.63, 6.81, 25.46], [4.64, 0.45, 25.46], [3.64, 3.63, 24.46], [4.64, 6.81, 23.47], [2.63, 0.45, 23.47], [4.68, 0.49, 23.43], [2.59, 6.77, 23.43], [0.54, 6.73, 23.39], [6.74, 0.53, 23.39], [1.54, 1.54, 22.39], [2.55, 6.73, 21.4], [4.72, 0.53, 21.4], [6.77, 0.49, 21.36], [4.68, 2.59, 21.36], [2.63, 2.63, 21.32], [0.46, 0.45, 21.32], [3.64, 7.82, 20.32], [0.46, 2.63, 31.75], [6.81, 4.64, 31.75], [0.5, 4.68, 31.71], [6.77, 2.59, 31.71], [4.72, 2.55, 31.68], [6.74, 0.53, 31.68], [5.73, 5.73, 30.68], [6.74, 2.55, 29.68], [0.54, 4.72, 29.68], [2.59, 4.68, 29.64], [0.5, 6.77, 29.64], [6.81, 6.81, 29.6], [4.64, 4.64, 29.6], [7.82, 3.63, 28.61], [4.64, 2.63, 27.61], [6.81, 0.45, 27.61], [4.68, 4.68, 27.57], [6.77, 6.77, 27.57], [0.54, 2.55, 27.53], [6.74, 4.72, 27.53], [5.73, 1.54, 26.54], [6.74, 6.73, 25.54], [4.72, 4.72, 25.54], [6.77, 4.68, 25.5], [0.5, 2.59, 25.5], [6.81, 2.63, 25.46], [0.46, 4.64, 25.46], [7.82, 7.82, 24.46], [0.46, 2.63, 23.47], [6.81, 4.64, 23.47], [0.5, 4.68, 23.43], [6.77, 2.59, 23.43], [4.72, 2.55, 23.39], [2.55, 4.72, 23.39], [5.73, 5.73, 22.39], [6.74, 2.55, 21.4], [0.54, 4.72, 21.4], [2.59, 4.68, 21.36], [0.5, 6.77, 21.36], [6.81, 6.81, 21.32], [4.64, 4.64, 21.32], [7.82, 3.63, 20.32]], "relaxed_positions_A": [[1.4, 1.4, 6.65], [0.0, 0.0, 8.41], [1.4, 1.4, 10.17], [0.0, 0.0, 11.93], [1.4, 1.4, 13.69], [-0.02, -0.02, 15.43], [1.4, 1.4, 17.17], [0.06, 0.06, 19.11], [1.4, 4.19, 6.65], [0.0, 2.79, 8.41], [1.4, 4.19, 10.17], [0.0, 2.79, 11.93], [1.4, 4.19, 13.69], [0.0, 2.79, 15.51], [1.44, 4.21, 17.22], [0.02, 2.78, 18.76], [1.4, 6.98, 6.65], [0.0, 5.58, 8.41], [1.4, 6.98, 10.17], [0.0, 5.58, 11.93], [1.4, 6.98, 13.69], [-0.01, 5.59, 15.47], [1.34, 6.96, 17.22], [0.04, 5.49, 19.11], [4.19, 1.4, 6.65], [2.79, 0.0, 8.41], [4.19, 1.4, 10.17], [2.79, 0.0, 11.93], [4.19, 1.4, 13.69], [2.79, 0.0, 15.5], [4.21, 1.44, 17.22], [2.77, 0.02, 18.76], [4.19, 4.19, 6.65], [2.79, 2.79, 8.41], [4.19, 4.19, 10.17], [2.79, 2.79, 11.93], [4.19, 4.19, 13.69], [2.81, 2.81, 15.44], [4.2, 4.19, 17.31], [2.75, 2.75, 19.11], [4.19, 6.98, 6.65], [2.79, 5.58, 8.41], [4.19, 6.98, 10.17], [2.79, 5.58, 11.93], [4.19, 6.98, 13.69], [2.8, 5.57, 15.47], [4.22, 6.94, 17.23], [2.75, 5.7, 19.04], [6.98, 1.4, 6.65], [5.58, 0.0, 8.41], [6.98, 1.4, 10.17], [5.58, 0.0, 11.93], [6.98, 1.4, 13.69], [5.59, -0.01, 15.47], [6.96, 1.34, 17.22], [5.49, 0.03, 19.1], [6.98, 4.19, 6.65], [5.58, 2.79, 8.41], [6.98, 4.19, 10.17], [5.58, 2.79, 11.93], [6.98, 4.19, 13.69], [5.57, 2.8, 15.47], [6.95, 4.22, 17.24], [5.7, 2.74, 19.05], [6.98, 6.98, 6.65], [5.58, 5.58, 8.41], [6.98, 6.98, 10.17], [5.58, 5.58, 11.93], [6.98, 6.98, 13.69], [5.58, 5.58, 15.46], [6.96, 6.96, 17.33], [5.5, 5.51, 19.53], [4.55, 6.69, 31.81], [2.53, 0.33, 31.81], [4.59, 0.37, 31.77], [2.49, 6.65, 31.77], [0.44, 6.61, 31.73], [2.45, 4.6, 31.73], [1.45, 1.42, 30.73], [2.45, 6.61, 29.74], [4.63, 0.41, 29.74], [6.68, 0.37, 29.7], [4.59, 2.46, 29.7], [2.53, 2.5, 29.66], [0.36, 0.33, 29.66], [3.54, 7.7, 28.66], [0.36, 6.69, 27.66], [2.53, 4.52, 27.66], [0.4, 0.37, 27.62], [2.49, 2.46, 27.62], [4.63, 6.61, 27.59], [2.45, 0.41, 27.59], [1.45, 5.6, 26.59], [2.47, 2.47, 25.57], [0.4, 0.4, 25.57], [2.41, 0.47, 25.58], [4.53, 6.71, 25.51], [2.52, 6.74, 25.55], [4.5, 0.35, 25.55], [3.56, 3.57, 24.52], [4.52, 6.72, 23.47], [2.53, 0.34, 23.42], [4.57, 0.4, 23.51], [2.48, 6.65, 23.53], [0.4, 6.59, 23.49], [6.57, 0.41, 23.49], [1.44, 1.44, 22.31], [2.34, 6.5, 21.39], [4.75, 0.49, 21.32], [6.75, 0.38, 21.42], [4.49, 2.49, 21.38], [2.52, 2.54, 21.15], [0.34, 0.36, 21.16], [3.59, 7.61, 20.82], [0.36, 2.5, 31.81], [6.72, 4.52, 31.81], [0.4, 4.56, 31.77], [6.68, 2.46, 31.77], [4.63, 2.43, 31.73], [6.64, 0.41, 31.73], [5.63, 5.6, 30.73], [6.64, 2.43, 29.74], [0.44, 4.6, 29.74], [2.49, 4.56, 29.7], [0.4, 6.65, 29.7], [6.72, 6.69, 29.66], [4.55, 4.52, 29.66], [7.73, 3.51, 28.66], [4.55, 2.5, 27.66], [6.72, 0.33, 27.66], [4.59, 4.56, 27.62], [6.68, 6.65, 27.62], [0.44, 2.43, 27.59], [6.64, 4.6, 27.59], [5.63, 1.42, 26.59], [6.6, 6.59, 25.61], [4.65, 4.64, 25.6], [6.73, 4.51, 25.49], [0.43, 2.44, 25.52], [6.72, 2.51, 25.54], [0.36, 4.52, 25.54], [7.67, 7.68, 24.53], [0.33, 2.54, 23.44], [6.7, 4.54, 23.45], [0.38, 4.6, 23.5], [6.63, 2.49, 23.52], [4.64, 2.47, 23.47], [2.46, 4.66, 23.47], [5.62, 5.64, 22.42], [6.48, 2.35, 21.38], [0.49, 4.77, 21.3], [2.48, 4.51, 21.38], [0.37, 6.77, 21.42], [6.72, 6.74, 21.35], [4.54, 4.56, 21.29], [7.62, 3.6, 20.82]], "largest_force_eV_per_A": 0.076}, "notes_on_the_results": {"warnings": ["The MnAl that is made as a ferromagnet has extra Mn (Fang et al., Sci. Rep. 8, 2525), which this crystal lacks."]}, "run_times": ["structure search with the learned potential PET-MAD and D3 (156 atoms): 106 s on 16 vCPUs (Intel Xeon).", "r²SCAN+rVV10 relaxation of a slab in our DFT code, 6 runs (72 to 156 atoms): 29 to 4,044 s each on 16 vCPUs (AMD EPYC, Intel Xeon).", "r²SCAN+rVV10 single point of a slab in our DFT code (156 atoms): 514 s on 60 vCPUs (Intel Xeon).", "r²SCAN+rVV10 single point of a slab in our DFT code, 3 runs (72 to 84 atoms): 16 to 438 s each on 16 vCPUs (AMD EPYC, Intel Xeon).", "r²SCAN+rVV10 relaxation of a slab in our DFT code, 2 runs (84 atoms): 1,081 to 1,201 s each on 16 vCPUs (AMD EPYC).", "a step, with no result: 8,284 s on 16 vCPUs (AMD EPYC)."]}